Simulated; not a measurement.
{"series": "on amorphous SiO₂ with 4.1 OH per nm²: SiMe₃(NEt₂) binds at O–H and loses L as HL", "what_changes": "which ligand L reacts", "about": "These values are gathered from the members' own records, and the series may have further members that aren't given here. A pair of members is compared in the methods that have both. The methods disagree on it if two put it in opposite orders, each by more than any stated margin, and it's otherwise too close to tell if one is within that margin. Signs are counted likewise. A percentage is null where the mean size is within the margin. Agreement between methods doesn't show that they're right.", "quantities": [{"quantity": "the adsorption energy, in eV", "methods_and_checks": ["Plane-wave PAW DFT on slabs in the DFT code, with no zero-point terms. A learned potential proposed the structures, r²SCAN+rVV10 converged them, and any other method is a single point on those. This sort of step missed our check against measurements. Against 4 measured apparent activation energies, of silanes with silica's OH and of water with Al–CH₃, with zero-point terms added, r²SCAN+rVV10 was off by 0.27 eV on average (31% of their mean size), and too low in 2. On the same structures the error was 0.26 eV (30%) in HSE06-D3(BJ), 0.28 eV (33%) in rev-vdW-DF2, 0.48 eV (56%) in RPBE. Of 5 differences over 0.3 eV between those cases, r²SCAN+rVV10 had the right sign in 3, and was off by 0.45 eV (55%) on average. One reference was measured in supercritical CO₂, and one is our slope through two measured rates. No barrier of a metal precursor, or on a nitride, was checked. As a rough test of energies, one molecule's ligand exchanges in r²SCAN+rVV10 released this share of a whole cycle's measured heat, which includes the film's condensation: 72% for Al₂O₃. RPBE has no dispersion term, so can put a state that dispersion binds, as it does a large adsorbed molecule, far too high. The methods' agreement is therefore also counted without it. A value “on a cluster” is a hybrid's on the slab, corrected to the named method on a cluster that is cut from it, and so isn't independent of that hybrid's."], "members": [{"member": "Me", "note": "It lies at whichever site of one amorphous patch its own search chose, so a difference from another member can be that of their sites.", "r²SCAN+rVV10": -1.06, "CCSD(T) on a cluster": -1.06, "HSE06-D3(BJ)": -1.12, "rev-vdW-DF2": -0.99, "RPBE": 0.09, "ωB97M-V": -1.05}, {"member": "NEt₂", "note": "Its own record lists a doubt. Its path starts with one bond already parted, for which no saddle was located. Its barrier is out of a deeper well, in which a bond has already changed. It lies at whichever site of one amorphous patch its own search chose, so a difference from another member can be that of their sites.", "r²SCAN+rVV10": -1.04, "CCSD(T) on a cluster": -1.03, "HSE06-D3(BJ)": -1.1, "rev-vdW-DF2": -0.97, "RPBE": 0.11, "ωB97M-V": -1.02}], "agreement": {"margin": 0.03, "all methods but CCSD(T) on a cluster and RPBE": {"on_each_member's_sign": {"agree": 2, "disagree": 0}, "on_each_pair's_order": {"agree": 0, "disagree": 0, "too_close_to_tell": 1}}, "all methods": {"on_each_member's_sign": {"agree": 0, "disagree": 2}, "on_each_pair's_order": {"agree": 0, "disagree": 0, "too_close_to_tell": 1}}, "HSE06-D3(BJ) against r²SCAN+rVV10": {"on_each_member's_sign": {"agree": 2, "disagree": 0}, "on_each_pair's_order": {"agree": 0, "disagree": 0, "too_close_to_tell": 1}, "mean_difference": -0.06, "mean_absolute_difference_as_percent_of_the_mean_size": 5.7, "mean_absolute_difference_in_changes_between_members_as_percent_of_their_mean_size": null}, "rev-vdW-DF2 against r²SCAN+rVV10": {"on_each_member's_sign": {"agree": 2, "disagree": 0}, "on_each_pair's_order": {"agree": 0, "disagree": 0, "too_close_to_tell": 1}, "mean_difference": 0.07, "mean_absolute_difference_as_percent_of_the_mean_size": 6.7, "mean_absolute_difference_in_changes_between_members_as_percent_of_their_mean_size": null}, "ωB97M-V against r²SCAN+rVV10": {"on_each_member's_sign": {"agree": 2, "disagree": 0}, "on_each_pair's_order": {"agree": 0, "disagree": 0, "too_close_to_tell": 1}, "mean_difference": 0.015, "mean_absolute_difference_as_percent_of_the_mean_size": 1.4, "mean_absolute_difference_in_changes_between_members_as_percent_of_their_mean_size": null}, "CCSD(T) on a cluster against r²SCAN+rVV10": {"on_each_member's_sign": {"agree": 2, "disagree": 0}, "on_each_pair's_order": {"agree": 0, "disagree": 0, "too_close_to_tell": 1}, "mean_difference": 0.005, "mean_absolute_difference_as_percent_of_the_mean_size": 0.5, "mean_absolute_difference_in_changes_between_members_as_percent_of_their_mean_size": null}, "RPBE against r²SCAN+rVV10": {"on_each_member's_sign": {"agree": 0, "disagree": 2}, "on_each_pair's_order": {"agree": 0, "disagree": 0, "too_close_to_tell": 1}, "mean_difference": 1.15, "mean_absolute_difference_as_percent_of_the_mean_size": 109.5, "mean_absolute_difference_in_changes_between_members_as_percent_of_their_mean_size": null}}}, {"quantity": "the reaction energy, in eV", "methods_and_checks": ["Plane-wave PAW DFT on slabs in the DFT code, with no zero-point terms. A learned potential proposed the structures, r²SCAN+rVV10 converged them, and any other method is a single point on those. This sort of step missed our check against measurements. Against 4 measured apparent activation energies, of silanes with silica's OH and of water with Al–CH₃, with zero-point terms added, r²SCAN+rVV10 was off by 0.27 eV on average (31% of their mean size), and too low in 2. On the same structures the error was 0.26 eV (30%) in HSE06-D3(BJ), 0.28 eV (33%) in rev-vdW-DF2, 0.48 eV (56%) in RPBE. Of 5 differences over 0.3 eV between those cases, r²SCAN+rVV10 had the right sign in 3, and was off by 0.45 eV (55%) on average. One reference was measured in supercritical CO₂, and one is our slope through two measured rates. No barrier of a metal precursor, or on a nitride, was checked. As a rough test of energies, one molecule's ligand exchanges in r²SCAN+rVV10 released this share of a whole cycle's measured heat, which includes the film's condensation: 72% for Al₂O₃. RPBE has no dispersion term, so can put a state that dispersion binds, as it does a large adsorbed molecule, far too high. The methods' agreement is therefore also counted without it. A value “on a cluster” is a hybrid's on the slab, corrected to the named method on a cluster that is cut from it, and so isn't independent of that hybrid's."], "members": [{"member": "Me", "note": "It lies at whichever site of one amorphous patch its own search chose, so a difference from another member can be that of their sites.", "r²SCAN+rVV10": -2.13, "HSE06-D3(BJ)": -2.13, "rev-vdW-DF2": -2.04, "RPBE": -1.14, "ωB97M-V": -2.11}, {"member": "NEt₂", "note": "Its own record lists a doubt. In RPBE another of its products lies lower. Its barrier is out of a deeper well, in which a bond has already changed. It lies at whichever site of one amorphous patch its own search chose, so a difference from another member can be that of their sites.", "r²SCAN+rVV10": -1.09, "HSE06-D3(BJ)": -1.13, "rev-vdW-DF2": -1.0, "RPBE": -0.72, "ωB97M-V": -1.06}], "agreement": {"margin": 0.03, "all methods but RPBE": {"on_each_member's_sign": {"agree": 2, "disagree": 0}, "on_each_pair's_order": {"agree": 1, "disagree": 0}}, "all methods": {"on_each_member's_sign": {"agree": 2, "disagree": 0}, "on_each_pair's_order": {"agree": 1, "disagree": 0}}, "HSE06-D3(BJ) against r²SCAN+rVV10": {"on_each_member's_sign": {"agree": 2, "disagree": 0}, "on_each_pair's_order": {"agree": 1, "disagree": 0}, "mean_difference": -0.02, "mean_absolute_difference_as_percent_of_the_mean_size": 1.2, "mean_absolute_difference_in_changes_between_members_as_percent_of_their_mean_size": 3.8}, "rev-vdW-DF2 against r²SCAN+rVV10": {"on_each_member's_sign": {"agree": 2, "disagree": 0}, "on_each_pair's_order": {"agree": 1, "disagree": 0}, "mean_difference": 0.09, "mean_absolute_difference_as_percent_of_the_mean_size": 5.6, "mean_absolute_difference_in_changes_between_members_as_percent_of_their_mean_size": 0.0}, "ωB97M-V against r²SCAN+rVV10": {"on_each_member's_sign": {"agree": 2, "disagree": 0}, "on_each_pair's_order": {"agree": 1, "disagree": 0}, "mean_difference": 0.025, "mean_absolute_difference_as_percent_of_the_mean_size": 1.6, "mean_absolute_difference_in_changes_between_members_as_percent_of_their_mean_size": 1.0}, "RPBE against r²SCAN+rVV10": {"on_each_member's_sign": {"agree": 2, "disagree": 0}, "on_each_pair's_order": {"agree": 1, "disagree": 0}, "mean_difference": 0.68, "mean_absolute_difference_as_percent_of_the_mean_size": 42.2, "mean_absolute_difference_in_changes_between_members_as_percent_of_their_mean_size": 59.6}}}]}